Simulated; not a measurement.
{"formula": "C5H16CdCl2O9P2", "space_group": "P-1", "property": "relaxed structure and formation energy", "method": {"name": "r²SCAN+rVV10", "program": "dft", "known_error": "On molecular and organic crystals with hydrogen in our tests, none with a Hubbard U, it put 14 formation energies 0.1 eV per atom below their measured enthalpies, and made volumes 5% too small, on average. Its competing phases and elements may have used any of our builds. Put on one zero, their energies agreed within 0.13 meV per atom in nine of ten, but about one magnetic run in fifty ended in another state."}, "notes": ["The hull is built from a list of measured and predicted phases of these elements, in the same method. Most of those were relaxed by a learned potential and then loosely by DFT, which in a few left the potential's cell as it was.", "The formation energy leaves out zero-point energy, which matters with so much hydrogen.", "An organic compound can lie far above the hull and still keep, since its bonds change only over high barriers.", "The groups are judged by their atoms' distances, and leave out bonds to metals.", "A label such as Cd1 counts that element's sites, in the structure's order.", "Our list of phases has no other structure of this formula, so none was compared.", "The gap in r²SCAN+rVV10 is typically 20 to 30% too narrow, by our tests."], "structure": {"cell": {"a": 7.393, "b": 8.484, "c": 11.646, "alpha": 98.88, "beta": 98.37, "gamma": 90.35}, "sites": [["Cd", "1a", 0, 0, 0], ["Cd", "1e", 0.5, 0.5, 0], ["H", "2i", -0.0156, 0.3198, 0.0475], ["H", "2i", 0.0393, 0.3865, 0.6384], ["H", "2i", 0.0252, 0.8164, 0.5468], ["H", "2i", 0.0255, 0.8075, 0.7939], ["H", "2i", 0.0953, 0.8897, 0.4248], ["H", "2i", 0.1222, 0.5432, 0.4696], ["H", "2i", 0.1524, 0.6932, 0.0701], ["H", "2i", 0.1551, 0.3313, 0.9084], ["H", "2i", 0.1734, 0.4714, 0.8414], ["H", "2i", 0.1951, 0.9226, 0.8086], ["H", "2i", 0.2588, 0.818, 0.5308], ["H", "2i", 0.2593, 0.1303, 0.666], ["H", "2i", 0.3475, 0.926, 0.2254], ["H", "2i", 0.4319, 0.0374, 0.5895], ["H", "2i", 0.4549, 0.2419, 0.6504], ["H", "2i", 0.4863, 0.1749, 0.852], ["C", "2i", 0.0968, 0.6346, 0.4133], ["C", "2i", 0.1204, 0.8001, 0.4829], ["C", "2i", 0.3968, 0.3376, 0.2684], ["C", "2i", 0.4063, 0.1256, 0.6636], ["C", "2i", 0.4937, 0.9133, 0.223], ["P", "2i", 0.227, 0.4854, 0.224], ["P", "2i", 0.4484, 0.1912, 0.1404], ["O", "2i", 0.0418, 0.4028, 0.1916], ["O", "2i", 0.0406, 0.7388, 0.0336], ["O", "2i", 0.0644, 0.9199, 0.8138], ["O", "2i", 0.2318, 0.6201, 0.334], ["O", "2i", 0.244, 0.3868, 0.8727], ["O", "2i", 0.2716, 0.1187, 0.0759], ["O", "2i", 0.3034, 0.5612, 0.1321], ["O", "2i", 0.4305, 0.9346, 0.7977], ["O", "2i", 0.4291, 0.7237, 0.9233], ["Cl", "2i", 0.3085, 0.2345, 0.3729], ["Cl", "2i", 0.394, 0.5599, 0.6625]], "relaxed_in": "r²SCAN+rVV10", "before_relaxation": {"source": "a measured one from the Crystallography Open Database", "space_group": "P-1", "cell": {"a": 7.544, "b": 8.507, "c": 11.897, "alpha": 97.46, "beta": 97.49, "gamma": 91.41}, "sites": [["Cd", "1a", 0, 0, 0], ["Cd", "1e", 0.5, 0.5, 0], ["H", "2i", 0.0026, 0.3204, 0.0274], ["H", "2i", 0.0184, 0.4081, 0.6343], ["H", "2i", 0.025, 0.802, 0.5179], ["H", "2i", 0.0293, 0.8515, 0.7736], ["H", "2i", 0.0756, 0.8601, 0.403], ["H", "2i", 0.1331, 0.5515, 0.4647], ["H", "2i", 0.14, 0.7008, 0.0582], ["H", "2i", 0.1629, 0.3535, 0.9038], ["H", "2i", 0.1766, 0.4445, 0.8353], ["H", "2i", 0.1875, 0.9371, 0.8102], ["H", "2i", 0.2304, 0.8211, 0.4995], ["H", "2i", 0.2804, 0.1218, 0.6709], ["H", "2i", 0.3596, 0.9177, 0.2331], ["H", "2i", 0.4287, 0.0377, 0.6021], ["H", "2i", 0.4486, 0.224, 0.6462], ["H", "2i", 0.4961, 0.1734, 0.8364], ["C", "2i", 0.103, 0.6229, 0.4062], ["C", "2i", 0.109, 0.7909, 0.4613], ["C", "2i", 0.3854, 0.3314, 0.262], ["C", "2i", 0.4083, 0.1206, 0.6638], ["C", "2i", 0.4886, 0.9124, 0.2258], ["P", "2i", 0.2256, 0.4814, 0.2182], ["P", "2i", 0.435, 0.1871, 0.1395], ["O", "2i", 0.0433, 0.4022, 0.1869], ["O", "2i", 0.0434, 0.7406, 0.0322], ["O", "2i", 0.0797, 0.9263, 0.8225], ["O", "2i", 0.2324, 0.6115, 0.3259], ["O", "2i", 0.2488, 0.3928, 0.8759], ["O", "2i", 0.2624, 0.1114, 0.082], ["O", "2i", 0.3047, 0.5588, 0.129], ["O", "2i", 0.4427, 0.9346, 0.8008], ["O", "2i", 0.4493, 0.7262, 0.927], ["Cl", "2i", 0.2923, 0.2281, 0.3647], ["Cl", "2i", 0.4089, 0.5706, 0.6694]]}}, "values": {"formation_energy_eV_per_atom": -0.884, "energy_above_hull_meV_per_atom": 158, "cohesive_energy_eV_per_atom": 4.1, "band_gap_eV": 4.99, "gap_is_direct": false, "least_direct_gap_eV": 5.05, "density_g_per_cm3": 2.17, "volume_Å3_per_atom": 10.2, "magnetic_order": "none", "covalent_groups_of_non_metals_per_formula_unit": {"H2O": 3, "C5H10Cl2O6P2": 1}, "dimensions_of_bonding": 1, "is_polar": false, "nearest_neighbours_Å": {"H–O": 0.97, "H–C": 1.09, "C–O": 1.45, "P–O": 1.49, "C–Cl": 1.79, "Cd–O": 2.24}, "neighbours": {"Cd1 and Cd2": "6 O at 2.24 to 2.33 Å [CdO₆ octahedron, angles 77 to 103°]", "H1 and H7": "1 O at 0.98 to 0.99 Å, facing 1 O at 1.71 to 1.75 Å (O–H···O 162 to 173°)", "H2, H3, H5, H6, H11, H12, H13, H14, H15 and H16": "1 C at 1.09 Å", "H4, H8, H9 and H10": "1 O at 0.97 to 0.98 Å, facing 1 O at 1.77 to 1.95 Å (O–H···O 156 to 178°)", "C1 and C5": "2 H at 1.09 Å (109° apart), 1 O at 1.45 to 1.47 Å and 1 C at 1.50 Å (O–C–C 107 to 108°)", "C2 and C4": "3 H at 1.09 Å and 1 C at 1.50 Å", "C3": "2 Cl at 1.79 and 1.80 Å and 2 P at 1.86 and 1.87 Å", "P1 and P2": "3 O at 1.49 to 1.59 Å and 1 C at 1.86 to 1.87 Å", "O1": "1 P at 1.50 Å", "O2, O3 and O5": "2 H at 0.97 to 0.99 Å (103 to 106° apart) and 1 Cd at 2.29 to 2.33 Å", "O4 and O8": "1 C at 1.45 to 1.47 Å and 1 P at 1.58 to 1.59 Å (C–O–P 123 to 124°)", "O6, O7 and O9": "1 P at 1.49 to 1.50 Å and 1 Cd at 2.24 to 2.27 Å (P–O–Cd 125 to 173°)", "Cl1 and Cl2": "1 C at 1.79 to 1.80 Å"}, "lowest_mixture_of_other_formulas": [{"formula": "(H3PO4)2·H2O", "space_group": "P2_1/c", "share_of_atoms": 0.543, "formation_energy_eV_per_atom": -1.559, "structure_is_from": "the Materials Project"}, {"formula": "CH4", "space_group": "I-43m", "share_of_atoms": 0.286, "formation_energy_eV_per_atom": -0.258, "structure_is_from": "the Materials Project"}, {"formula": "CdCl2", "space_group": "R-3m", "share_of_atoms": 0.086, "formation_energy_eV_per_atom": -1.429, "structure_is_from": "the Materials Project"}, {"formula": "C", "share_of_atoms": 0.086}], "energy_above_that_mixture_meV_per_atom": 158}, "measured": ["Measured at 150 K: a = 7.544 Å, b = 8.507 Å, c = 11.897 Å, α = 97.46°, β = 97.49° and γ = 91.41° (Kontturi et al., Acta Crystallographica E, 2005; COD 2205537). The relaxed volume is 4.8% smaller. In the measured cell, the relaxed fractional coordinates put every atom but H within 0.27 Å of its measured place, and every H within 0.48 Å. A measured place of H is often rough, above all where it was found with X-rays, which hardly see H and put it too near the atom that it is bonded to.", "Measured: volume 10.71 Å³/atom (150 K, diffraction)."], "notes_on_the_results": {"notes": ["DFT reaches this structure both by itself and after a learned potential has taken the relaxation's first steps. No distortion of lower symmetry was looked for, except any that an order of spins or orbitals brings, so the crystal may be unstable against one.", "Through its 6 O, Cd1 shares corners with 2 P. Through its 6 O, Cd2 shares corners with 4 P. Through its 3 O, P1 shares a corner with 1 Cd. Through its 3 O, P2 shares corners with 2 Cd. That count leaves out C and Cl.", "The strongest bonds, judged by their lengths, form chains, and the shortest contact between those is H–O at 1.75 Å. Between atoms other than H it is O–O at 2.70 Å.", "The formation energy is relative to hcp Cd, H₂ molecules, graphite, black P (measured enthalpies usually start from red P or else from white P, which lies higher), O₂ molecules and Cl₂ molecules.", "The relaxed crystal is itself among the listed phases, and the Materials Project or the COD lists a sample in its space group.", "No moments survive from a start with parallel spins.", "The band gap is indirect, from the zone-boundary point k = (0.5, 0.5, −0.5) to Γ. The least direct gap lies at the zone-boundary point k = (0.5, 0.5, −0.5). Here k is in the reciprocal axes of the conventional cell."]}, "run_times": {"relaxation_and_ground_state": ["The learned potential PET-MAD, first guess at the structure, which DFT may not use (70 atoms): 49 s on 4 vCPUs (AMD EPYC).", "r²SCAN+rVV10 single point, 2 runs (70 atoms, 18 k-points, spin-polarised): 22 to 25 s each on 16 vCPUs (AMD EPYC).", "r²SCAN+rVV10 relaxation, 4 runs (70 atoms): from 25 s (12 k-points, 6 steps) to 63 s (18 k-points, 14 steps) on 16 vCPUs (AMD EPYC), summing to 2.5 min.", "r²SCAN+rVV10 single point with band energies, 2 runs (70 atoms, 18 k-points): 28 s (bands at 46 k-points) and 34 s (bands at 65 k-points) on 16 vCPUs (AMD EPYC).", "Together these used 73 vCPU-minutes."]}}